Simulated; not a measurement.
{"formula": "MgAl2O4", "space_group": "Fd-3m", "property": "the optical frequencies, with the atoms that move in each", "method": {"name": "lattice dynamics at Γ, starting from the crystal as relaxed in rVV10", "program": "VASP 6.6.1", "run_in": "rVV10", "as_run": ["VASP calculated the vibrations at Γ from displacements in rVV10, for the relaxed crystal."], "in_general": "The harmonic frequencies at the zone centre of the primitive cell are calculated in the ground state's own method and magnetic order, for a metal or an insulator. They leave out the longitudinal shift, anharmonicity and the rest of the zone, so they can't show that a crystal is stable. Against 15 or more crystals' measurements, r²SCAN's and HSE06's highest frequency was typically 2 or 3% off, more if soft. Our DFT code gives the force constants, or VASP the forces on displaced atoms, from which our own scripts take them. The scripts impose the crystal's symmetry and the acoustic sum rule, and find the modes."}, "notes": ["VASP calculated the vibrations at Γ from displacements in rVV10, for the relaxed crystal."], "structure": {"origin_choice": 2, "cell": {"a": 8.184}, "sites": [["Mg", "8a", 0.125, 0.125, 0.125], ["Al", "16d", 0.5, 0.5, 0.5], ["O", "32e", 0.2634, 0.2634, 0.2634]], "relaxed_in": "rVV10", "starting_structure": "a measured one from the Crystallography Open Database"}, "values": {"lowest_optical_vibration_at_Γ_in_cm⁻¹": 248, "highest_vibration_at_Γ_without_the_longitudinal_shift_in_cm⁻¹": 733}, "notes_on_the_results": {"notes": ["Optical vibrations at Γ in cm⁻¹, each with the element that has the largest share of its kinetic energy: 248 (×3, 82% Al), 298 (×3, 51% Mg), 302 (×3, 69% Mg), 324 (×3, 100% O), 373 (×2, 100% Al), 385 (×2, 100% O), 431 (×3, 82% O), 449 (×3, 51% Al), 532 (×3, 75% O), 558 (×3, 46% Al), 575 (×2, 100% O), 634 (99% Al), 637 (×3, 94% O), 641 (×3, 60% O), 721 (99% O), 733 (100% O). In a polar crystal these are the transverse frequencies.", "Each element's frequency in cm⁻¹, if one of its atoms moved in every primitive cell, all in step, with the other atoms held, as a root mean square over sites and directions: Mg 387, Al 429 and O 501. The root mean square of all the frequencies at Γ, with the three acoustic ones as zero, is 466 cm⁻¹."]}, "run_times": {"this_calculation": ["VASP, rVV10 forces in one displaced cell for Γ phonons, 4 runs (14 atoms, 4×4×4 k-mesh): 66 s to 4.2 min each on 16 vCPUs, summing to 9.8 min."]}}